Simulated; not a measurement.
{"formula": "YRuP", "space_group": "P-62m", "property": "Mössbauer parameters", "of": {"nucleus": "99Ru"}, "method": {"name": "r²SCAN", "program": "dft", "known_error": "In our tests its isomer shifts missed 11 measured ones by 0.06 mm/s on average, of a range of 1.9."}, "notes": ["The parameters are for atoms at rest. Velocities are for the γ ray of 89.4 keV. The coupling is eQVzz, for the excited level's tabulated quadrupole moment Q of +231 mb (Stone, IAEA, INDC(NDS)-0833, 2021).", "The isomer shift is against Ru metal, from the density at the nucleus by a straight line that is fitted to the measured shifts of 11 sites. Four of those are complex ions, which we calculated in salts of our own choice. We haven't compared this nucleus's calculated couplings with measured ones."], "caution": "Some of these results are doubtful; see the notes after them.", "structure": {"cell": {"a": 6.844, "c": 3.769}, "sites": [["Y", "3f", 0.4078, 0, 0], ["Ru", "3g", 0.7659, 0, 0.5], ["P", "1a", 0, 0, 0], ["P", "2d", "1/3", "2/3", 0.5]], "relaxed_in": "r²SCAN", "starting_structure": "a guess, made by putting other elements into another crystal's structure, and relaxing or resizing it with learned potentials"}, "values": {"sites": {"Ru": {"isomer_shift_mm_per_s": -0.53, "quadrupole_coupling_mm_per_s": 0.04, "Vzz_1e21_V_per_m2": 0.56, "asymmetry": 0.56, "Vzz_axis": "at right angles to c"}}}, "ground_state": {"method": "r²SCAN", "program": "dft", "energy_above_hull_meV_per_atom": 66, "magnetic_order": "none"}, "notes_on_the_results": {"notes": ["At Ru, a coarser mesh of k-points changes the quadrupole coupling by 0.01 mm/s.", "By Löwdin's projections, Ru's d orbitals hold 7.48 electrons, and dxy + dx²−y² − (dxz + dyz)/2 − dz² is +0.19, with z along the axis of Vzz. These counts move charge from anions to cations, so they compare only between sites with like neighbours, and to about 0.03 electron. A positive imbalance makes Vzz more positive, but uneven p orbitals, which aren't counted, often outweigh it."]}, "run_times": {"this_property": ["r²SCAN single point with electric field gradients (9 atoms, 3,168 k-points): 18 s on 16 vCPUs (AMD EPYC).", "r²SCAN single point with electric field gradients (9 atoms, 1,700 k-points): 30 s on 4 vCPUs (AMD EPYC).", "r²SCAN single point (9 atoms, 832 k-points): 23 s on 4 vCPUs (AMD EPYC).", "Together these used 8.3 vCPU-minutes."]}}